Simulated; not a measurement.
{"formula": "Li6PuO6", "space_group": "R-3m", "property": "orbital make-up of the electronic states", "method": {"name": "r²SCAN+U (U = 1 eV on Pu), with Löwdin's projections of the states", "program": "dft", "known_error": "We haven't tested it with a U on an f shell, and without a U another choice of orbitals often changes a share by 10 to 60% of itself, and typically moves a centre by 0.1 eV, or by 0.3 for an early metal's d and 0.7 for a metal's p."}, "notes": ["The DFT code projects the states on free atoms' orbitals, made orthogonal by Löwdin's method, and our own script averages over energy, so counts and shares are approximate.", "A shell's centre is the mean energy of the middle 80% of its filled states, over all its element's atoms, and its marks are the means around their 10% and 90% points. Its count includes its share of the bonds, so a formally empty shell has one too.", "What a shell has below the lowest energy that is counted, as in the 2s bands of N, O and F, is left out, so its count can be short.", "Energies are from the valence-band top, and states are counted down to −12 eV. A shell may have gaps between its marks, so its centre is a mean and needn't be a level. Weight in a distant band can pull a mark far out, and the centre too.", "The U lowers the filled states of the shell that it acts on and raises the empty ones, so these figures depend on its size.", "In reality the 5f states of Pu are much changed by spin–orbit coupling and by correlation, which are left out, so their figures are only a rough guide.", "The shares of the highest filled and the lowest empty state are means over any states that are degenerate with them. Those within 0.3 eV can differ, since a flatter band nearby can outweigh that state.", "The rest of the states lies in shells that aren't named, such as most elements' outer s, or in no orbital, as between the atoms. Most metals' empty p shells aren't projected on, so their neighbours' counts and shares take in part of that weight.", "The d shell of Pu is wide enough to take in part of the neighbours' states, so its weight in the filled states can be too high.", "The remaining notes are on the crystal's structure and ground state.", "With spin–orbit coupling a gap in r²SCAN+U is usually too narrow, so it needn't be nearer the real one than the gap without.", "r²SCAN+U can choose the wrong magnetic order, or give one to a crystal that really has none."], "caution": "The crystal's structure or ground state is in some doubt; see the notes after the results.", "values": {"filled_shells": {"Pu 6d": {"electrons_per_atom": 1.7, "centre_eV": -3.65, "lower_mark_eV": -4.2, "upper_mark_eV": -2.9}, "Pu 5f": {"electrons_per_atom": 4.7, "centre_eV": -2.06, "lower_mark_eV": -3.2, "upper_mark_eV": -0.3}, "O 2p": {"electrons_per_atom": 5.0, "centre_eV": -2.48, "lower_mark_eV": -3.8, "upper_mark_eV": -1.2}}, "shares_within_0.3_eV_of_the_valence_band_top_percent": {"Pu 5f": 58, "O 2p": 39, "the rest": 3}, "shares_within_0.3_eV_of_the_conduction_band_bottom_percent": {"Pu 5f": 78, "O 2p": 18, "the rest": 4}, "shares_of_the_highest_filled_state_percent": {"Pu 5f": 54, "O 2p": 43, "the rest": 3}, "shares_of_the_lowest_empty_state_percent": {"Pu 5f": 77, "O 2p": 19, "the rest": 4}}, "structure": {"cell": {"a": 8.315, "c": 7.346}, "sites": [["Li", "18f", 0.3531, 0, 0], ["Pu", "3a", 0, 0, 0], ["O", "18h", 0.1229, 0.8771, 0.1475]], "relaxed_in": "r²SCAN+U (U = 1 eV on Pu)", "starting_structure": "a calculated one, made by putting other elements into a structure from the Materials Project or the Crystallography Open Database and relaxing it with the learned potential PET-OMat"}, "ground_state": {"method": "r²SCAN+U", "program": "dft", "energy_above_hull_meV_per_atom": 0, "magnetic_order": "antiferromagnetic"}, "notes_on_the_results": {"notes": ["The remaining notes are on the crystal's structure and ground state.", "The ground state's moments on plutonium are the spins alone, without the orbital moments that spin–orbit coupling brings. The real moments on plutonium, and their order, may be quite different, or they may vanish.", "The electrons with a U may settle in several states, and this is the lowest that a search found in this cell."]}, "run_times": {"this_property": ["r²SCAN+U single point with density of states (26 atoms, 4×4×4 k-mesh, 9×9×9 k-mesh for the density of states, spin-polarised): 47 s on 16 vCPUs (Intel Xeon)."]}}